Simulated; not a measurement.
{"formula": "SrAl2Cl8", "space_group": "I4_1/acd", "property": "orbital make-up of the electronic states", "method": {"name": "r²SCAN+rVV10, with Löwdin's projections of the states", "program": "our DFT code", "known_error": "In our tests on 61 crystals, our DFT code and VASP agreed within 0.05 eV on a centre and 1 point on a share nine times in ten, but another choice of orbitals often changes a share by 10 to 60% of itself, and typically moves a centre by 0.1 eV, or by 0.3 for an early metal's d and 0.7 for a metal's p."}, "notes": ["Our DFT code projects the states on free atoms' orbitals, made orthogonal by Löwdin's method, and our own script averages over energy, so counts and shares are approximate.", "A shell's centre is the mean energy of the middle 80% of its filled states, over all its element's atoms, and its marks are the means around their 10% and 90% points. Its count includes its share of the bonds, so a formally empty shell has one too.", "Energies are from the valence-band top, and states are counted down to −17 eV. A shell may have gaps between its marks, so its centre is a mean and needn't be a level. Weight in a distant band can pull a mark far out, and the centre too.", "The shares of the highest filled and the lowest empty state are means over any states that are degenerate with them. Those within 0.3 eV can differ, since a flatter band nearby can outweigh that state.", "The empty d shell of Sr is projected on for the shares, and not for the counts.", "The d shell of Sr is wide enough to take in part of the neighbours' states, so its weight in the filled states can be too high.", "The remaining notes are on the crystal's structure and ground state.", "A real form can lie above another if it is made at high pressure or temperature. DFT can also misrank two forms, as r²SCAN puts rutile above anatase, and hcp Co above bcc.", "The gap of a halide in r²SCAN+rVV10 is typically 25 to 35% too narrow, by our tests."], "caution": "Some of these results are doubtful; see the notes after them.", "values": {"filled_shells": {"Al 3p": {"electrons_per_atom": 1.5, "centre_eV": null, "lower_mark_eV": null, "upper_mark_eV": -1.7}, "Cl 3p": {"electrons_per_atom": 5.5, "centre_eV": -1.2, "lower_mark_eV": -3.0, "upper_mark_eV": -0.2}}, "shares_within_0.3_eV_of_the_valence_band_top_percent": {"Cl 3p": 99, "Sr 4d": 1, "the rest": 1}, "shares_within_0.3_eV_of_the_conduction_band_bottom_percent": {"Cl 3p": 11, "Al 3p": 2, "Sr 4d": 1, "the rest": 86}, "shares_of_the_highest_filled_state_percent": {"Cl 3p": 99}, "shares_of_the_lowest_empty_state_percent": {"Cl 3p": 10, "the rest": 90}}, "structure": {"origin_choice": 2, "cell": {"a": 11.23, "c": 20.576}, "sites": [["Sr", "8b", 0, 0.25, 0.125], ["Al", "16e", 0.0346, 0, 0.25], ["Cl", "32g", 0.0708, 0.0064, 0.8365], ["Cl", "32g", 0.0931, 0.1085, 0.0124]], "relaxed_in": "r²SCAN+rVV10", "starting_structure": "a calculated one from the Materials Project"}, "ground_state": {"method": "r²SCAN+rVV10", "program": "our DFT code", "energy_above_hull_meV_per_atom": 11, "magnetic_order": "none"}, "notes_on_the_results": {"notes": ["Part of Al 3p lies far down, among the s bands, which pull its lower mark down to −13.6 eV, and can pull its centre too, which comes out at −7.01 eV, so neither is given as a value.", "The rest of the states lies in shells that aren't named, such as most elements' outer s, or in no orbital, as between the atoms. At the conduction-band bottom it is so large that the named shells are a poor description. Most metals' empty p shells aren't projected on, so their neighbours' counts and shares take in part of that weight.", "The remaining notes are on the crystal's structure and ground state.", "The crystal lies 11 meV per atom above another structure of this formula, one from the Materials Project in space group P2/c."]}, "run_times": {"this_property": ["Our DFT code, r²SCAN+rVV10 single point with density of states, 2 runs (44 atoms, 3×3×3 k-mesh, 6×6×6 k-mesh for the density of states): 83 s to 1.8 min each on 16 vCPUs (AMD EPYC).", "Of these, the runs added for the analysis of the shells (methods run: r²SCAN+rVV10) used 22 vCPU-minutes.", "Of these, the runs added for the analysis of the band edges (methods run: r²SCAN+rVV10) used 29 vCPU-minutes.", "A calculation may also rest on runs that weren't added for it."]}}